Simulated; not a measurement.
{"formula": "Ti5Ru4In", "space_group": "P4/mmm", "property": "relaxed structure and formation energy", "method": {"name": "r²SCAN", "program": "dft", "known_error": "On alloys and other crystals with few anions or none in our tests, it missed measured formation enthalpies by 0.05 eV per atom and volumes by 1.5% on average. Its competing phases and elements may have used any of our builds. Put on one zero, their energies agreed within 0.13 meV per atom in nine of ten, but about one magnetic run in fifty ended in another state."}, "notes": ["A learned potential took the relaxation's first steps, and DFT finished it. No distortion of lower symmetry was looked for, except any that an order of spins or orbitals brings, so the crystal may be unstable against one.", "The hull is built from a list of measured and predicted phases of these elements, in the same method. Most of those were relaxed by a learned potential and then loosely by DFT, which in a few left the potential's cell as it was.", "In our tests the cohesive energies of 22 transition metals missed by 0.4 eV per atom on average, and a compound carries its elements' errors in proportion.", "The states at the Fermi level are averaged over about 0.1 eV.", "A label such as Ti1 counts that element's sites, in the structure's order.", "The formation energy is relative to ω-Ti (lower in r²SCAN than its usual form), hcp Ru and tetragonal In.", "Our list of phases has no other structure of this formula, so none was compared."], "values": {"formation_energy_eV_per_atom": -0.681, "energy_above_hull_meV_per_atom": 43, "cohesive_energy_eV_per_atom": 5.78, "band_gap_eV": 0.0, "states_at_fermi_level_per_eV_per_atom": 0.26, "unenhanced_sommerfeld_coefficient_mJ_per_K2_per_mol_of_atoms": 0.61, "density_g_per_cm3": 8.23, "volume_Å3_per_atom": 15.31, "magnetic_order": "none", "dimensions_of_bonding": 3, "is_polar": false, "nearest_neighbours_Å": {"Ti–Ru": 2.64, "Ti–In": 2.97}, "neighbours": {"Ti1": "8 Ru at 2.65 Å and 6 Ti (2 at 3.06 and 4 at 3.07 Å)", "Ti2": "8 Ru at 2.66 Å and 6 Ti (1 at 3.03, 1 at 3.06 and 4 at 3.07 Å)", "Ti3": "4 Ru at 2.64 Å, 4 In at 2.97 Å and 5 Ti (1 at 3.03 and 4 at 3.07 Å)", "Ru1": "8 Ti (4 at 2.65 and 4 at 2.66 Å) and 6 Ru (1 at 3.05 and 5 at 3.07 Å)", "Ru2": "8 Ti (4 at 2.64 and 4 at 2.66 Å) and 5 Ru at 3.07 Å", "In": "8 Ti at 2.97 Å and 4 In at 3.07 Å"}, "shortest_distances_of_other_pairs_Å": {"Ru–In": 3.52}, "lowest_mixture_of_other_formulas": [{"formula": "TiRu", "space_group": "Pm-3m", "share_of_atoms": 0.8, "formation_energy_eV_per_atom": -0.839, "structure_is_from": "the Materials Project"}, {"formula": "TiIn", "space_group": "P4/mmm", "share_of_atoms": 0.2, "formation_energy_eV_per_atom": -0.263, "structure_is_from": "the Materials Project"}], "energy_above_that_mixture_meV_per_atom": 43}, "structure": {"cell": {"a": 3.073, "c": 16.217}, "sites": [["Ti", "1a", 0, 0, 0], ["Ti", "2g", 0, 0, 0.1886], ["Ti", "2g", 0, 0, 0.3754], ["Ru", "2h", 0.5, 0.5, 0.094], ["Ru", "2h", 0.5, 0.5, 0.283], ["In", "1d", 0.5, 0.5, 0.5]], "relaxed_in": "r²SCAN", "before_relaxation": {"source": "a calculated one from the Alexandria database", "space_group": "P4/mmm", "cell": {"a": 3.079, "c": 16.409}, "sites": [["Ti", "1a", 0, 0, 0], ["Ti", "2g", 0, 0, 0.1881], ["Ti", "2g", 0, 0, 0.3745], ["Ru", "2h", 0.5, 0.5, 0.0935], ["Ru", "2h", 0.5, 0.5, 0.2818], ["In", "1d", 0.5, 0.5, 0.5]]}}, "notes_on_the_results": {"notes": ["No lower state came from starting with parallel or opposed spins."]}, "run_times": {"relaxation_and_ground_state": ["The learned potential PET-MAD, first guess at the structure, which DFT may not use (10 atoms): 13 s on 4 vCPUs (Intel Xeon).", "r²SCAN single point, 7 runs (10 atoms): from 11 s (64 k-points, spin-polarised) to 47 s (256 k-points, spin-polarised, light settings) on 4 vCPUs (Intel Xeon), summing to 2.5 min.", "r²SCAN single point, 4 runs (20 atoms, 128 k-points, spin-polarised, light settings): 11 to 34 s each on 16 vCPUs, summing to 75 s.", "r²SCAN relaxation (10 atoms, 288 k-points, 7 steps): 10 s on 16 vCPUs (AMD EPYC).", "r²SCAN single point with band energies (10 atoms, 324 k-points, bands at 162 k-points): 7 s on 16 vCPUs (AMD EPYC).", "Together these used 36 vCPU-minutes."]}}